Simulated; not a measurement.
{"formula": "Fe5Co6Ga", "space_group": "Immm", "property": "electric field gradients and quadrupole couplings", "method": {"name": "r²SCAN", "program": "dft", "known_error": "In our tests on 74 crystals, none a known magnet or with a U, 83 quadrupole couplings lay typically 10% from the measured ones, but small ones can be far off, and in four salts with nearly degenerate d orbitals Fe's Mössbauer splittings were mostly 1.6 to 3 times too large."}, "notes": ["The gradients are for atoms at rest. Vzz is the tensor's principal value of largest size. A coupling is the size of eQVzz/h, for the isotope's tabulated quadrupole moment Q (Stone, IAEA, INDC(NDS)-0833, 2021). A site's number counts its element's sites in the structure's order.", "The gradients are those of the magnetic state, whose order, uneven filling of the orbitals or slight distortion can give a site a gradient or an asymmetry that the structure's symmetry forbids. Where it makes a site's atoms differ, the largest is given. An NQR line leaves out the hyperfine field of that order, which would split it.", "The remaining notes are on the crystal's structure and ground state.", "r²SCAN can give a metal moments that are too large, or that the real one lacks, and can choose the wrong order."], "caution": "Some of these results are doubtful; see the notes after them.", "structure": {"cell": {"a": 4.017, "b": 5.682, "c": 12.067}, "sites": [["Fe", "2a", 0, 0, 0], ["Fe", "4i", 0, 0, 0.3347], ["Fe", "4j", 0.5, 0, 0.167], ["Co", "4h", 0, 0.257, 0.5], ["Co", "8l", 0, 0.2463, 0.1693], ["Ga", "2d", 0.5, 0, 0.5]], "relaxed_in": "r²SCAN", "starting_structure": "a calculated one from the Alexandria database"}, "values": {"sites": {"Fe1": {"Vzz_1e21_V_per_m2": 2.27, "asymmetry": 0.51}, "Fe2": {"Vzz_1e21_V_per_m2": -1.17, "asymmetry": 0.47}, "Fe3": {"Vzz_1e21_V_per_m2": -0.16, "asymmetry": 0.75}, "Co1": {"Vzz_1e21_V_per_m2": -0.5, "asymmetry": 0.22, "isotope": "59Co", "quadrupole_coupling_size_MHz": 5.04, "highest_NQR_line_MHz": 1.07}, "Co2": {"Vzz_1e21_V_per_m2": 0.3, "asymmetry": 0.45, "isotope": "59Co", "quadrupole_coupling_size_MHz": 3.05, "highest_NQR_line_MHz": 0.64}, "Ga": {"Vzz_1e21_V_per_m2": -0.64, "asymmetry": 0.44, "Vzz_axis": "along a", "isotope": "69Ga", "quadrupole_coupling_size_MHz": 2.63, "highest_NQR_line_MHz": 1.36}}}, "ground_state": {"method": "r²SCAN", "program": "dft", "energy_above_hull_meV_per_atom": 0, "magnetic_order": "ferromagnetic"}, "notes_on_the_results": {"notes": ["At Ga, a coarser mesh of k-points changes the gradient by 12%.", "By Löwdin's projections, Ga's p orbital along the axis of Vzz holds 1.03 electrons, and the two across it 1.02 each on average. These counts move charge from anions to cations, so they compare only between sites with like neighbours, and to about 0.03 electron. In our tests an imbalance of under 0.2 electron followed the gradient poorly.", "At Fe1, Fe2, Fe3, Co1 and Co2, a coarser mesh of k-points may change the gradient by up to a quarter, or by 0.04 × 10²¹ V/m² where it is small."]}, "run_times": {"this_property": ["r²SCAN single point with electric field gradients, 2 runs (12 atoms, spin-polarised): 44 s (576 k-points) and 1.7 min (1,536 k-points) on 16 vCPUs (AMD EPYC).", "r²SCAN single point (12 atoms, 576 k-points, spin-polarised): 61 s on 16 vCPUs (AMD EPYC).", "Together these used 55 vCPU-minutes."]}}